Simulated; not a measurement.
{"property": "how strain changes a point defect's energies", "host": "fcc Au", "formula": "Au", "defect": "Ta on a site of Au", "symbol": "Ta_Au", "method": "Plane-wave PAW DFT, in a supercell of 108 sites with 6×6×6 k-points, Methfessel–Paxton smearing of 0.2 eV and the defect's own symmetry, at 0 K and without vibrations, dispersion or spin–orbit coupling. It started on that site and was rattled and relaxed, and no other site was searched. PBEsol relaxed the atoms to 0.005 eV/Å without strain, and to 0.01 at each strain of the series. r²SCAN and RPBE each moved the atoms again, without strain. Each method has its own lattice and elastic constants, and its cutoff's middle is 390 eV in PBEsol, 450 eV in r²SCAN and 390 eV in RPBE. Each relaxed cell was searched for lower electronic states of that symmetry. A strained one starts from the unstrained structure and magnetic order, so another form may come lower under strain. Dipoles come from the stress less the perfect supercell's, averaged over the defect's own symmetry.", "known_error": "On about 4×4×4 k-points the main method (PBEsol, or RPBE in Fe, Co and Ni) missed 63 measured volumes of solutes and vacancies in elemental metals by just over 25% of their mean size on average, with every clear sign right, which narrowly fails a mark that was set beforehand. It was worst in iron and for both vacancies that were checked, whose contractions came out about twice the measured ones. No compound was checked. The series' departures from straight lines depend on the k-mesh, and are unsure.", "definitions": "Strain and stress are positive in tension. The conventional cell's a lies along x and its b in the plane of x and y, and tensors are listed as xx, yy, zz, yz, xz and xy. The elastic dipole is minus the formation energy's slope in the strain, with the atoms' chemical potentials fixed. The relaxation volume is that energy's slope in the pressure, where 1 Å³ is 6.24 meV/GPa. It's the crystal's change of volume at a fixed number of sites. An atom's listed neighbours are only its nearest, and may leave out bonds that are over about a tenth longer. Under biaxial strain the crystal is a film on the named plane with a free face, and under uniaxial stress a bar along the named direction with free sides, both by linear elasticity.", "notes": [], "host_crystal": {"space_group": "Fm-3m", "a_b_c_Å": {"PBEsol": [4.083, 4.083, 4.083], "r²SCAN": [4.124, 4.124, 4.124], "RPBE": [4.198, 4.198, 4.198]}, "volume_per_atom_Å3": {"PBEsol": 17.01, "r²SCAN": 17.54, "RPBE": 18.5}, "bulk_modulus_GPa": {"PBEsol": 175, "r²SCAN": 154, "RPBE": 121}, "elastic_constants_in_PBEsol_GPa": {"C11": 193, "C12": 166, "C44": 34}}, "structure_in_PBEsol": {"point_group_within_0.04_Å": "m-3m", "in_words": "One Ta has 12 Au at 2.85 Å, and lies on a site of Au, which in the perfect crystal has 12 neighbours at a mean 2.89 Å.", "nearest_atoms_Å": ["Ta 0.00 0.00 0.00", "Au 2.01 2.01 0.00", "Au 2.01 0.00 2.01", "Au 2.01 0.00 -2.01", "Au -2.01 2.01 0.00", "Au -2.01 -2.01 0.00", "Au 0.00 -2.01 -2.01", "Au -2.01 0.00 2.01", "Au 0.00 2.01 2.01", "Au 0.00 -2.01 2.01", "Au 2.01 -2.01 0.00", "Au -2.01 0.00 -2.01", "Au 0.00 2.01 -2.01"]}, "Bader_charges_and_volumes_in_PBEsol": "Ta +1.62 e and 13.2 Å³", "elastic_dipole_eV": {"PBEsol": [0.6, 0.6, 0.6, 0.0, 0.0, 0.0], "r²SCAN": [0.3, 0.3, 0.3, 0.0, 0.0, 0.0], "RPBE": [-0.3, -0.3, -0.3, 0.0, 0.0, 0.0]}, "relaxation_volume_Å3": {"PBEsol": 0.6, "r²SCAN": 0.3, "RPBE": -0.4}, "slopes_of_the_formation_energy": {"meV_per_%_of_biaxial_strain": {"(1 1 1)": {"PBEsol": -4, "r²SCAN": -2, "RPBE": 2}}, "meV_per_%_of_strain_under_uniaxial_stress": {"[1 0 0]": {"PBEsol": 0, "r²SCAN": 0, "RPBE": 0}}}, "agreement_of_the_methods": "Each of the defect's volumes and slopes has 3 methods. All are close to zero in every method.", "series_in_PBEsol": {"hydrostatic_pressure": {"volume_change_%": [-1.5, 0.0, 1.5], "pressure_GPa": [2.75, 0.0, -2.5], "defect": {"change_in_formation_energy_meV": [10, 0, -9], "mean_distance_from_Ta_to_its_12_nearest_Au_Å": [2.837, 2.848, 2.86]}}, "biaxial_strain_on_(1 1 1)": {"strain_%": [-2.0, -1.0, 0.0, 1.0, 2.0], "stress_GPa": [-4.1, -1.83, 0.0, 1.45, 2.59], "volume_change_per_unit_strain": 0.62, "defect": {"change_in_formation_energy_meV": [-59, -24, 0, -28, -60], "mean_distance_from_Ta_to_its_12_nearest_Au_Å": [2.839, 2.844, 2.848, 2.853, 2.857]}}, "uniaxial_stress_along_[1 0 0]": {"strain_%": [-1.0, 0.0, 1.0], "stress_GPa": [-0.35, 0.0, 0.42], "volume_change_per_unit_strain": 0.07, "defect": {"change_in_formation_energy_meV": [-5, 0, -6], "mean_distance_from_Ta_to_its_12_nearest_Au_Å": [2.848, 2.848, 2.849]}}}, "run_times": ["PBEsol relaxation, in the DFT code (108 atoms): 91 s on 32 vCPUs (AMD EPYC 9755).", "PBEsol relaxation and search for lower states of the perfect supercell, in the DFT code (108 atoms): 96 s on 32 vCPUs (Intel Xeon).", "PBEsol relaxation and search for lower states, in the DFT code (108 atoms): 541 s on 32 vCPUs (Intel Xeon).", "PBEsol relaxations and searches for lower states under strain of the perfect supercell, in the DFT code, 3 runs (108 atoms): 174 to 736 s each on 32 vCPUs (AMD EPYC).", "PBEsol relaxations and searches for lower states under strain, in the DFT code, 3 runs (108 atoms): 305 to 1,137 s each on 32 vCPUs (AMD EPYC, Intel Xeon).", "r²SCAN relaxation and search for lower states of the perfect supercell, in the DFT code (108 atoms): 199 s on 32 vCPUs (AMD EPYC).", "r²SCAN relaxation and search for lower states, in the DFT code (108 atoms): 455 s on 32 vCPUs (Intel Xeon).", "RPBE relaxation and search for lower states of the perfect supercell, in the DFT code (108 atoms): 80 s on 32 vCPUs (AMD EPYC).", "RPBE relaxation and search for lower states, in the DFT code (108 atoms): 151 s on 32 vCPUs (Intel Xeon)."]}